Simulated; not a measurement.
{"formula": "InTiSe2", "space_group": "P-6m2", "property": "relaxed structure and formation energy", "method": {"name": "r²SCAN", "program": "dft", "known_error": "On compounds other than oxides and halides in our tests, it missed measured formation enthalpies by 0.06 eV per atom and volumes by 1.6% on average. Its competing phases and elements may have used any of our builds. Put on one zero, their energies agreed within 0.13 meV per atom in nine of ten, but about one magnetic run in fifty ended in another state."}, "notes": ["A learned potential took the relaxation's first steps, and DFT finished it. No distortion of lower symmetry was looked for, except any that an order of spins or orbitals brings, so the crystal may be unstable against one.", "The hull is built from a list of measured and predicted phases of these elements, in the same method. Most of those were relaxed by a learned potential and then loosely by DFT, which in a few left the potential's cell as it was.", "In our tests the cohesive energies of 22 transition metals missed by 0.4 eV per atom on average, and a compound carries its elements' errors in proportion.", "The states at the Fermi level are averaged over about 0.1 eV.", "Our list of phases has no other structure of this formula, so none was compared.", "Without a U, r²SCAN can turn an insulating sulfide or selenide with moments into a metal, as r²SCAN did GaV₄S₈ in our tests, though most such metals had no gap in HSE06 either.", "r²SCAN can give a metal moments that are too large, or that the real one lacks, and can choose the wrong order."], "values": {"formation_energy_eV_per_atom": -0.924, "energy_above_hull_meV_per_atom": 100, "cohesive_energy_eV_per_atom": 3.96, "band_gap_eV": 0.0, "states_at_fermi_level_per_eV_per_atom": 0.27, "unenhanced_sommerfeld_coefficient_mJ_per_K2_per_mol_of_atoms": 0.65, "density_g_per_cm3": 5.89, "volume_Å3_per_atom": 22.59, "magnetic_order": "ferromagnetic", "kind_of_order_is_decided_in_this_method": true, "net_moment_μB_per_formula_unit": 0.9, "dimensions_of_bonding": 3, "is_polar": false, "nearest_neighbours_Å": {"Ti–Se": 2.61, "In–Se": 3.24}, "neighbours": {"In": "6 Se at 3.24 Å and 6 In at 3.57 Å [distorted InSe₆ trigonal prism]", "Ti": "6 Se at 2.61 Å [TiSe₆ trigonal prism]", "Se": "3 Ti at 2.61 Å and 3 In at 3.24 Å"}, "shortest_distances_of_other_pairs_Å": {"Ti–Ti": 3.57}, "lowest_mixture_of_other_formulas": [{"formula": "Ti3Se4", "space_group": "P6_3/m", "share_of_atoms": 0.583, "formation_energy_eV_per_atom": -1.366, "structure_is_from": "the Materials Project"}, {"formula": "InSe", "space_group": "P6_3/mmc", "share_of_atoms": 0.333, "formation_energy_eV_per_atom": -0.682, "structure_is_from": "the Materials Project"}, {"formula": "In", "share_of_atoms": 0.083}], "energy_above_that_mixture_meV_per_atom": 100}, "structure": {"cell": {"a": 3.573, "c": 8.175}, "sites": [["In", "1a", 0, 0, 0], ["Ti", "1d", "1/3", "2/3", 0.5], ["Se", "2i", "2/3", "1/3", 0.3053]], "relaxed_in": "r²SCAN", "before_relaxation": {"source": "a calculated one from the Alexandria database", "space_group": "P-6m2", "cell": {"a": 3.56, "c": 8.306}, "sites": [["In", "1a", 0, 0, 0], ["Ti", "1d", "1/3", "2/3", 0.5], ["Se", "2i", "2/3", "1/3", 0.3073]]}}, "notes_on_the_results": {"notes": ["Through its 6 Se, In shares edges with 6 In and 6 Ti, and corners with 6 Ti. Through its 6 Se, Ti shares edges with 6 In and 6 Ti, and corners with 6 In.", "The formation energy is relative to tetragonal In, ω-Ti (lower in r²SCAN than its usual form) and trigonal Se.", "Its electrons could fill whole bands, but these overlap the next by at least 0.80 eV."]}, "run_times": {"relaxation_and_ground_state": ["The learned potential PET-MAD, first guess at the structure, which DFT may not use (4 atoms): 14 s on 4 vCPUs (AMD EPYC).", "r²SCAN single point, 8 runs: from 8 s (4 atoms, 500 k-points, spin-polarised, light settings) to 43 s (8 atoms, 300 k-points, spin-polarised, light settings) on 4 vCPUs (Intel Xeon), summing to 2.0 min.", "r²SCAN single point, 2 runs (16 atoms, 180 k-points, spin-polarised, light settings): 22 to 25 s each on 16 vCPUs (Intel Xeon).", "r²SCAN relaxation (4 atoms, 605 k-points, spin-polarised, 8 steps): 46 s on 4 vCPUs (Intel Xeon).", "r²SCAN relaxation, 2 runs (spin-polarised, 6 steps): 28 s (4 atoms, 2,888 k-points) and 39 s (8 atoms, 1,444 k-points) on 16 vCPUs (Intel Xeon).", "r²SCAN single point with band energies (4 atoms, 2,888 k-points, bands at 185 k-points, spin-polarised): 34 s on 16 vCPUs (Intel Xeon).", "Together these used 52 vCPU-minutes."]}}